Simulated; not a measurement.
{"formula": "Y2Pd6Si", "space_group": "Fm-3m", "property": "plasma frequency and Fermi velocity", "method": {"name": "r²SCAN", "program": "The DFT code and BoltzTraP2 26.3.1", "known_error": "In our tests on 28 metals, its plasma frequencies missed the measured ones by 13% in the median and were mostly too high, most of all in the magnets Fe and FeSn, at 1.7 and 2.6 times the measured."}, "notes": ["BoltzTraP2 interpolated the bands from 56 irreducible k-points. The sums over the Fermi surface are at 300 K, without spin–orbit coupling. The plasma frequency is Drude's, unscreened. All electrons are taken to have one mean free path λ, which isn't calculated. Correlations that make electrons heavier are left out."], "structure": {"cell": {"a": 8.59}, "sites": [["Y", "8c", 0.25, 0.25, 0.25], ["Pd", "24e", 0.2698, 0, 0], ["Si", "4a", 0, 0, 0]], "relaxed_in": "r²SCAN", "starting_structure": "a calculated one from the Alexandria database"}, "values": {"plasma_frequency_eV": 2.76, "rms_fermi_velocity_1e5_m_per_s": 3.55, "resistivity_times_mean_free_path_1e-16_ohm_m2": 30.0}, "ground_state": {"method": "r²SCAN", "program": "dft", "energy_above_hull_meV_per_atom": 51, "magnetic_order": "none"}, "notes_on_the_results": {"notes": ["On their own k-mesh, these sums have 0.41 states per eV and atom at the Fermi level.", "The remaining notes are on the crystal's structure and ground state.", "Another structure of this formula, one built by analogy with a form of Ca₂Pd₆Si, in space group R-3m, lies 29 meV per atom below the crystal."]}, "run_times": {"this_property": ["r²SCAN single point with band energies, 2 runs (9 atoms, 7×7×7 k-mesh): 10 s (bands at 29 k-points) and 13 s (bands at 56 k-points) on 4 vCPUs (AMD EPYC).", "r²SCAN single point with band energies (9 atoms, 7×7×7 k-mesh, bands at 320 k-points): 13 s on 16 vCPUs (AMD EPYC).", "BoltzTraP2, band interpolation and Boltzmann transport, 2 runs (9 atoms, 6 bands): 7 s (56 irreducible k-points) and 8 s (29 irreducible k-points) on 4 vCPUs (AMD EPYC).", "Together these used 6.0 vCPU-minutes."]}}